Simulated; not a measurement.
{"formula": "RbNpSbO6", "space_group": "Imma", "property": "relaxed structure and formation energy", "method": {"name": "r²SCAN", "program": "dft", "known_error": "On compounds of Pa to Cm in our tests, with or without rVV10, it missed over 50 measured formation enthalpies by 0.07 to 0.08 eV per atom and 147 volumes by 2.2% on average."}, "notes": ["A learned potential took the relaxation's first steps, and DFT finished it. No distortion of lower symmetry was looked for, except any that an order of spins or orbitals brings, so the crystal may be unstable against one.", "The values with spin–orbit coupling rest on a further run, with no atom moved and the spins started along c. All the others leave it out. With Pa to Cm we haven't tested the coupling's effect on the formation energy against measurement, and it can differ much between functionals and between programs.", "The hull is built from a list of measured and predicted phases of these elements, in the same method. Most of those were relaxed by a learned potential and then loosely by DFT, which in a few left the potential's cell as it was.", "In our tests the cohesive energies of Th to Cm missed by up to 1 eV per atom.", "A label such as O1 counts that element's sites, in the structure's order.", "The formation energy is relative to bcc Rb, α-Np, rhombohedral Sb and O₂ molecules.", "Our list of phases has no other structure of this formula, so none was compared.", "A partly filled 5f shell has several states in r²SCAN, and a calculation can end in one that is up to 0.1 eV per atom above the lowest, with another gap and another ranking of the magnetic orders.", "The moments on neptunium are the spins alone, without the orbital moment, which opposes the spin and is usually as large or larger. The real moments on neptunium, and their order, may be quite different, or they may vanish.", "Neptunium has no stable isotope, so this crystal is radioactive.", "With spin–orbit coupling a gap in r²SCAN is usually too narrow, so it needn't be nearer the real one than the gap without.", "r²SCAN can choose the wrong magnetic order, or give one to a crystal that really has none."], "structure": {"cell": {"a": 7.286, "b": 7.805, "c": 10.691}, "sites": [["Rb", "4e", 0, 0.25, 0.6007], ["Np", "4a", 0, 0, 0], ["Sb", "4c", 0.25, 0.25, 0.25], ["O", "4e", 0, 0.25, 0.3165], ["O", "4e", 0, 0.25, 0.93], ["O", "16j", 0.198, 0.068, 0.1248]], "relaxed_in": "r²SCAN", "before_relaxation": {"source": "a calculated one from the Alexandria database", "space_group": "Imma", "cell": {"a": 7.371, "b": 7.877, "c": 10.825}, "sites": [["Rb", "4e", 0, 0.25, 0.6033], ["Np", "4a", 0, 0, 0], ["Sb", "4c", 0.25, 0.25, 0.25], ["O", "4e", 0, 0.25, 0.3194], ["O", "4e", 0, 0.25, 0.9322], ["O", "16j", 0.1962, 0.067, 0.125]]}}, "values": {"formation_energy_eV_per_atom": -2.341, "energy_above_hull_meV_per_atom": 0, "cohesive_energy_eV_per_atom": 5.08, "band_gap_eV": 1.71, "gap_is_direct": true, "least_direct_gap_eV": 1.71, "density_g_per_cm3": 5.9, "volume_Å3_per_atom": 16.89, "magnetic_order": "antiferromagnetic", "kind_of_order_is_decided_in_this_method": true, "net_moment_μB_per_formula_unit": 0.0, "formation_energy_with_spin_orbit_eV_per_atom": -2.369, "band_gap_with_spin_orbit_eV": 1.55, "dimensions_of_bonding": 3, "is_polar": false, "nearest_neighbours_Å": {"Sb–O": 1.96, "Np–O": 2.03, "Rb–O": 3.04}, "neighbours": {"Rb": "12 O at 3.04 to 3.66 Å [6 more O at 4.00 to 4.11 Å]", "Np": "6 O (4 at 2.03 and 2 at 2.09 Å) [NpO₆ octahedron]", "Sb": "6 O (2 at 1.96 and 4 at 1.99 Å) [SbO₆ octahedron, angles 86 to 94°]", "O1": "2 Sb at 1.96 Å (137° apart) and 1 Rb at 3.04 Å", "O2": "2 Np at 2.09 Å (138° apart) and 3 Rb (1 at 3.52 and 2 at 3.66 Å)", "O3": "1 Sb at 1.99 Å, 1 Np at 2.03 Å and 2 Rb at 3.33 and 3.56 Å"}, "shortest_distances_of_other_pairs_Å": {"Sb–Sb": 3.64, "Np–Sb": 3.78, "Np–Np": 3.9}, "lowest_mixture_of_other_formulas": [{"formula": "Rb2Sb4O11", "space_group": "C2/m", "share_of_atoms": 0.472, "formation_energy_eV_per_atom": -1.681, "structure_is_from": "the Materials Project"}, {"formula": "Rb2Np2O7", "space_group": "Imma", "share_of_atoms": 0.306, "formation_energy_eV_per_atom": -2.879, "structure_is_by_analogy": true}, {"formula": "NpO3", "space_group": "I4/mcm", "share_of_atoms": 0.222, "formation_energy_eV_per_atom": -2.971, "structure_is_by_analogy": true}], "energy_above_that_mixture_meV_per_atom": -7}, "notes_on_the_results": {"notes": ["Through its 6 O, Np shares corners with 2 Np (Np–O–Np 138°) and 4 Sb. Through its 6 O, Sb shares corners with 4 Np and 2 Sb (Sb–O–Sb 137°). That count leaves out Rb.", "The relaxed crystal is itself among the listed phases, one from Alexandria.", "The band gap is direct, at the zone-boundary point k = (0, 0, 1). The valence bands are as high at the zone-boundary point k = (0, 0.5, 0.5), to within 0.01 eV. r²SCAN puts the filled 5f levels of neptunium too high and the empty ones too low, so the real gap may be much wider than r²SCAN's, as it was by 1.5 to 2 eV in our tests of three dioxides. Here k is in the reciprocal axes of the conventional cell."]}, "run_times": {"relaxation_and_ground_state": ["The learned potential PET-OMat, first guess at the structure, which DFT may not use (18 atoms): 9 s on 4 vCPUs (AMD EPYC).", "r²SCAN single point, 8 runs: from 13 s (18 atoms, 3×3×3 k-mesh, light settings) to 87 s (36 atoms, 16 k-points, spin-polarised, light settings) on 4 vCPUs, summing to 6.4 min.", "r²SCAN single point, 14 runs (spin-polarised): from 11 s (18 atoms, 3×3×3 k-mesh, light settings) to 64 s (36 atoms, 16 k-points, light settings) on 16 vCPUs, summing to 6.8 min.", "r²SCAN relaxation (18 atoms, 45 k-points, spin-polarised, 5 steps): 39 s on 16 vCPUs (AMD EPYC).", "r²SCAN single point with band energies, 3 runs (18 atoms, spin-polarised): from 11 s (3×3×3 k-mesh, bands at 13 k-points) to 38 s (5×5×5 k-mesh, bands at 80 k-points) on 16 vCPUs (AMD EPYC), summing to 82 s.", "r²SCAN+SOC single point with band energies, 2 runs (18 atoms, 3×3×3 k-mesh): 74 s (bands at 13 k-points) and 5.5 min (with a search for the band edges over many further k-points) on 16 vCPUs (AMD EPYC).", "Together these used 4.6 vCPU-hours."]}}